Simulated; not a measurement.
{"formula": "Zr10Si7", "space_group": "P-31m", "property": "electric field gradients and quadrupole couplings", "method": {"name": "r²SCAN", "program": "dft", "known_error": "In our tests on 74 crystals, 83 quadrupole couplings of various elements lay typically 10% from the measured ones, and within 25% four times in five, though small ones can be far off."}, "notes": ["The gradients are for atoms at rest. Vzz is the tensor's principal value of largest size. A coupling is the size of eQVzz/h, for the isotope's tabulated quadrupole moment Q (Stone, IAEA, INDC(NDS)-0833, 2021). A site's number counts its element's sites in the structure's order."], "caution": "Some of these results are doubtful; see the notes after them.", "values": {"sites": {"Zr1": {"Vzz_1e21_V_per_m2": 3.37, "asymmetry": 0.0, "Vzz_axis": "along c (towards a neighbouring Zr)", "isotope": "91Zr", "quadrupole_coupling_size_MHz": 14.4, "highest_NQR_line_MHz": 4.31}, "Zr2": {"Vzz_1e21_V_per_m2": 2.76, "asymmetry": 0.0, "Vzz_axis": "along c (towards a neighbouring Zr)", "isotope": "91Zr", "quadrupole_coupling_size_MHz": 11.7, "highest_NQR_line_MHz": 3.52}, "Zr3": {"Vzz_1e21_V_per_m2": 5.01, "asymmetry": 0.3, "Vzz_axis": "at 86° to its shortest bond (to Si)", "isotope": "91Zr", "quadrupole_coupling_size_MHz": 21.3, "highest_NQR_line_MHz": 6.29}, "Si1": {"Vzz_1e21_V_per_m2": -1.01, "asymmetry": 0.0}, "Si2": {"Vzz_1e21_V_per_m2": 2.85, "asymmetry": 0.66}}}, "structure": {"cell": {"a": 8.102, "c": 5.665}, "sites": [["Zr", "2c", "1/3", "2/3", 0], ["Zr", "2d", "1/3", "2/3", 0.5], ["Zr", "6k", 0.2639, 0, 0.2581], ["Si", "1a", 0, 0, 0], ["Si", "6k", 0.3893, 0, 0.7533]], "relaxed_in": "r²SCAN", "starting_structure": "a guess, made by putting other elements into another crystal's structure, and relaxing or resizing it with learned potentials"}, "ground_state": {"method": "r²SCAN", "program": "dft", "energy_above_hull_meV_per_atom": 77, "magnetic_order": "none"}, "notes_on_the_results": {"notes": ["At Zr2, a coarser mesh of k-points changes the gradient by 10%.", "At Si1 and Si2, a coarser mesh of k-points may change the gradient by up to a quarter, or by 0.04 × 10²¹ V/m² where it is small."]}, "run_times": {"this_property": ["r²SCAN single point with electric field gradients, 2 runs (17 atoms): 7 s (324 k-points) and 13 s (704 k-points) on 16 vCPUs (AMD EPYC)."]}}